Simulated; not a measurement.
{"formula": "Mo2AsS2", "space_group": "P2_1/m", "property": "electric field gradients and quadrupole couplings", "method": {"name": "r²SCAN", "program": "dft", "known_error": "In our tests on 74 crystals, 83 quadrupole couplings of various elements lay typically 10% from the measured ones, and within 25% four times in five, though small ones can be far off."}, "notes": ["The gradients are for atoms at rest. Vzz is the tensor's principal value of largest size. A coupling is the size of eQVzz/h, for the isotope's tabulated quadrupole moment Q (Stone, IAEA, INDC(NDS)-0833, 2021). A site's number counts its element's sites in the structure's order."], "caution": "Some of these results are doubtful; see the notes after them.", "structure": {"cell": {"a": 6.323, "b": 3.201, "c": 8.761, "beta": 103.33}, "sites": [["Mo", "2e", 0.1084, 0.25, 0.1228], ["Mo", "2e", 0.3237, 0.25, 0.5139], ["As", "2e", 0.9857, 0.25, 0.6539], ["S", "2e", 0.4974, 0.25, 0.3021], ["S", "2e", 0.7337, 0.25, 0.0168]], "relaxed_in": "r²SCAN", "starting_structure": "a calculated one from the Alexandria database"}, "values": {"sites": {"Mo1": {"Vzz_1e21_V_per_m2": -7.12, "asymmetry": 0.28, "isotope": "95Mo", "quadrupole_coupling_size_MHz": 3.79, "highest_NQR_line_MHz": 1.12}, "Mo2": {"Vzz_1e21_V_per_m2": -4.22, "asymmetry": 0.9, "isotope": "95Mo", "quadrupole_coupling_size_MHz": 2.24, "highest_NQR_line_MHz": 0.603}, "As": {"Vzz_1e21_V_per_m2": 15.2, "asymmetry": 0.58, "Vzz_axis": "along b", "isotope": "75As", "quadrupole_coupling_size_MHz": 115, "highest_NQR_line_MHz": 60.5}, "S1": {"Vzz_1e21_V_per_m2": -3.55, "asymmetry": 0.81, "isotope": "33S", "quadrupole_coupling_size_MHz": 5.96, "highest_NQR_line_MHz": 3.29}, "S2": {"Vzz_1e21_V_per_m2": -4.72, "asymmetry": 0.08, "isotope": "33S", "quadrupole_coupling_size_MHz": 7.92, "highest_NQR_line_MHz": 3.97}}}, "ground_state": {"method": "r²SCAN", "program": "dft", "energy_above_hull_meV_per_atom": 42, "magnetic_order": "none"}, "notes_on_the_results": {"notes": ["By Löwdin's projections, As's p orbital along the axis of Vzz holds 1.04 electrons, and the two across it 1.26 each on average. These counts move charge from anions to cations, so they compare only between sites with like neighbours, and to about 0.03 electron. In our tests such counts followed large changes of a gradient, but not always those of about 10%.", "At Mo1, Mo2, S1 and S2, a coarser mesh of k-points may change the gradient by up to a quarter, or by 0.04 × 10²¹ V/m² where it is small.", "Where the asymmetry is near 1, Vzz's sign and axis say little."]}, "run_times": {"this_property": ["r²SCAN single point with electric field gradients, 2 runs (10 atoms): 17 s (1,144 k-points) and 29 s (2,210 k-points) on 16 vCPUs.", "r²SCAN single point (10 atoms, 480 k-points): 14 s on 16 vCPUs (Intel Xeon).", "Together these used 16 vCPU-minutes."]}}